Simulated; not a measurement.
{"material": "amorphous La₂O₃", "defect": "Cd in place of La", "method": "These results are calculated by density functional theory, in the hybrid HSE06 unless a key names another functional. The film is modelled by 6 periodic cells, with no surface, which were chosen from 9 for a low energy and a wide gap. First the learned potential PET-MAD-S 1.6 quenched them from the melt at about 400 K/ps, with springs to keep hot anions from pairing. r²SCAN then aged each by keeping whichever of over 100 local disturbances lowered it, and r²SCAN+rVV10 relaxed it to zero stress. Plain r²SCAN then relaxed its atoms once more. Each site is a random La atom of a cell. The film only relaxes about the defect, and isn't melted or annealed with it, so an impurity that was there during growth may be bonded otherwise. Our plane-wave PAW DFT code relaxed each charge at fixed volume and spin, first in r²SCAN (500 eV) from distorted starts and from the neighbouring charges' structures, and then in HSE06 (450 eV) from the best of those, at Γ. Spin–orbit coupling and zero-point motion are left out. Charged cells have Kumagai and Oba's correction, and vertical levels that of Gake et al., both in our own code, with the film's dielectric constants from perturbation theory in r²SCAN, at Γ in one to three of its cells.", "known_error": "In our tests, mostly on vacancies, H and main-group guests in oxides and nitrides, a site's thermodynamic level in HSE06 moved by 0.05 eV in VASP at the same structures (root mean square), by 0.2 in a cell four times as large, and by 0.2 with 60% more starts, which moved a mean of six sites by 0.1. Most hardly moved, and a few by 1 eV or more. Those starts moved HSE06's vertical levels by 0.4 eV, and formation energies in both HSE06 and r²SCAN by 0.2, apart from two sites in Si₃N₄. Where we compared them, HSE06's gaps of such cells lay from about 1.5 eV under measured ones (SiO₂ and AlN) to about 1 over (Nb₂O₅), so whether a level near an edge is in a real film's gap isn't settled.", "check_against_measurements": "In HSE06, eleven vertical levels in amorphous oxides were 0.9 eV from measured absorption, photoemission and detrapping energies (root mean square), which misses our bar of 0.6, though an absorption also has the attraction that these leave out. The error in a change was 1.2 eV, against 2.1 for predicting none. HSE06's thermodynamic levels in two silicate glasses failed against redox potentials in melts: under 80% of pairs were in order, and changes were worse than predicting none. A melt compensates each charge and these cells don't, and the errors follow the defect's charge, by about 1 eV for each unit.", "definitions": "A level is the Fermi level at which two relaxed charges are equal in energy, whatever barrier lies between them. A vertical level keeps the atoms of its first charge, and has no attraction between electron and hole. Each method's edges are its own highest filled and lowest empty levels of the same cell with nothing added. They can be tail states, and they and the film's own traps can lie on the miscoordinated atoms that a fast quench leaves. U is the level at which a charge gains an electron less that at which it loses one. It is given only at sites where every carrier is on or beside the defect, and the spin on the Cd changes in both steps with no bond between anions made or broken, so its mean needn't be the difference of the mean levels. A carrier counts as spread if under about half of it lies in a sphere of 15 atoms' volume. So small a cell can't hold a shallow, hydrogen-like state. A state with no unpaired electron is spin-restricted. Each method has its own state of each charge, which is the lowest that it found, except that one with a spread carrier has to be 0.7 eV lower to count, and one with a carrier trapped elsewhere 0.5 eV. Charges that weren't tried can be lower, as the film itself can trap further carriers. A bond is any contact within 0.45 Å of the covalent radii's sum that no third atom bridges at over 80°. Formation energies have the Fermi level at the method's own valence edge, and exchange atoms with hcp Cd and double hcp La. They leave out what the glass itself gained, where undoing the defect shows a gain. If the Cd held all the change, its formal valence would be the charge plus 3. An atom's spin or share is that in its Voronoi cell.", "charges_tried": ["0", "−1"], "site": "6 of 6", "place_angstrom": [5.28, 9.07, 2.79], "bonds_of_the_La_that_was_there_in_r2scan": "O at 2.38, O at 2.43, O at 2.47, O at 2.54, O at 2.55, O at 2.55, O at 2.94 Å", "the_host_cells_atoms_by_number_of_bonds_in_r2scan": {"La": {"5": 3, "6": 23, "7": 14, "8": 2}, "O": {"3": 3, "4": 44, "5": 16}}, "structure_before_relaxing_made_from_the_r2scan_host": {"lattice_angstrom": [[11.763, 0.133, 0.508], [0.148, 12.619, -0.641], [0.507, -0.644, 12.442]], "positions_angstrom": {"La1": [4.9, 6.65, 0.11], "La2": [3.25, 6.05, 3.95], "La3": [11.26, 0.66, 9.32], "La4": [10.27, 8.8, 2.62], "La5": [2.39, 3.33, 6.77], "La6": [8.41, 4.09, 10.87], "La7": [2.24, -0.14, 11.68], "La8": [8.56, 5.63, 2.0], "La9": [11.44, 1.19, 5.77], "La10": [11.15, 10.33, 11.17], "La11": [7.39, 9.09, 0.15], "La12": [10.57, 4.49, 8.13], "La13": [5.77, 4.69, 7.75], "La14": [5.37, 11.52, 13.13], "La15": [9.02, 0.75, 11.76], "La16": [5.88, 3.0, 1.33], "La17": [10.83, 2.67, 1.48], "La18": [8.22, 11.24, 5.18], "La19": [4.63, 0.29, 8.05], "La20": [3.09, 0.0, 4.68], "La21": [10.42, 10.08, 7.62], "La22": [5.29, 2.91, 4.64], "La23": [7.67, 7.21, 9.2], "La24": [2.41, 2.78, 2.23], "La25": [2.46, 9.59, 0.31], "La26": [1.73, 9.49, 4.25], "La27": [8.2, 12.56, 1.99], "La28": [4.46, 2.84, 10.71], "La29": [0.79, 7.15, 7.1], "La30": [11.17, 6.83, 11.3], "La31": [8.42, 7.64, 5.76], "La32": [1.03, 3.37, 10.28], "La33": [7.15, 10.84, 9.11], "La34": [8.69, 2.94, 4.54], "La35": [11.38, 5.59, 4.7], "La36": [5.13, 8.79, 6.54], "La37": [3.19, 6.36, 9.71], "La38": [1.31, 6.09, 0.81], "La39": [11.7, 11.97, 2.15], "La40": [7.97, 1.79, 7.76], "La41": [2.54, 10.24, 7.99], "O42": [1.47, 4.91, 2.9], "O43": [10.33, 1.34, 3.71], "O44": [7.55, 0.8, 4.77], "O45": [3.27, 7.17, 1.8], "O46": [4.41, 1.22, 3.04], "O47": [1.11, 7.24, 4.57], "O48": [9.79, 9.48, 5.41], "O49": [9.73, 9.42, 0.28], "O50": [0.74, 4.85, 6.16], "O51": [6.69, 0.79, 0.65], "O52": [1.86, 7.25, 11.5], "O53": [3.02, 7.94, 7.86], "O54": [6.02, 2.31, 9.01], "O55": [9.95, 2.95, 6.5], "O56": [3.56, 10.74, 2.41], "O57": [0.97, 1.09, 1.41], "O58": [6.95, 3.37, 6.25], "O59": [11.13, 8.57, 9.47], "O60": [6.77, 7.31, 1.73], "O61": [8.06, 9.31, 7.71], "O62": [3.36, 11.28, 6.01], "O63": [6.32, 3.8, 12.03], "O64": [1.75, 2.03, 4.67], "O65": [10.68, 6.77, 1.2], "O66": [4.11, 1.57, 6.24], "O67": [8.5, 3.43, 0.53], "O68": [10.13, 4.22, 3.13], "O69": [8.18, 4.81, 8.68], "O70": [12.67, 11.51, 9.62], "O71": [6.72, 9.39, 4.86], "O72": [3.74, 2.07, 0.28], "O73": [3.93, 10.87, 11.56], "O74": [0.88, 9.51, 6.49], "O75": [3.46, 4.86, 11.63], "O76": [0.66, 9.4, 2.09], "O77": [10.22, 12.44, 6.68], "O78": [3.91, 8.33, 4.59], "O79": [7.13, 3.88, 3.13], "O80": [4.99, 10.53, 8.24], "O81": [4.28, 4.15, 2.76], "O82": [9.38, 6.87, 3.82], "O83": [7.45, 9.13, 10.51], "O84": [1.0, 11.84, 3.81], "O85": [10.2, 6.61, 6.96], "O86": [9.74, 0.25, 0.97], "O87": [6.65, 10.83, 1.75], "O88": [8.63, 6.46, 11.32], "O89": [9.62, 11.54, 9.63], "O90": [4.85, 8.98, 0.29], "O91": [0.86, 3.81, 0.19], "O92": [3.5, 4.12, 8.79], "O93": [6.42, 6.92, 7.04], "O94": [0.72, 11.12, -0.45], "O95": [9.54, 11.03, 2.99], "O96": [9.22, 2.01, 9.71], "O97": [11.63, 1.48, 11.48], "O98": [3.16, 1.04, 9.76], "O99": [0.98, 5.73, 9.03], "O100": [10.74, 4.51, 10.67], "O101": [6.94, -0.33, 7.74], "O102": [5.66, 6.17, 9.94], "O103": [4.16, 4.63, 5.79], "O104": [12.28, 2.61, 8.56], "Cd105": [5.28, 9.07, 2.79]}}, "gap_in_hse06_ev": 4.62, "gap_in_r2scan_ev": 3.64, "levels": [{"charges": "0/−1", "above_valence_edge_in_hse06_ev": 1.03, "below_conduction_edge_in_hse06_ev": 3.59, "above_valence_edge_in_r2scan_ev": 0.41, "notes_on_hse06": ["Here the spin changes on the atoms beside the Cd, and hardly on the Cd itself."]}], "vertical_levels": [{"from_charge": "0", "to_charge": "−1", "above_valence_edge_in_hse06_ev": 2.83, "below_conduction_edge_in_hse06_ev": 1.79}], "states_in_hse06": [{"charge": "0", "unpaired_electrons": 1, "carriers": "on or beside the defect", "lowest_of_the_charges_tried_at_fermi_levels": "below 1.03 eV", "formation_energy_in_r2scan_ev": 7.48, "bonds_of_the_added_Cd": "O at 2.20, O at 2.22, O at 2.30, O at 2.38 Å", "atoms_with_most_spin": [{"atom": "O90", "spin": 0.64, "from_the_added_atom_angstrom": 2.4, "bonds": "Cd at 2.38, La at 2.44, La at 2.56, La at 2.65 Å"}, {"atom": "O45", "spin": 0.34, "from_the_added_atom_angstrom": 3.4, "bonds": "La at 2.39, La at 2.41, La at 2.48, La at 2.67 Å"}], "other_minima": [{"uncorrected_energy_over_this_in_hse06_ev": 0.67, "unpaired_electrons": 1}], "unpaired_electrons_tried_in_either_method": [1], "starts": {"HSE06": 3, "r²SCAN": 9}, "largest_force_ev_per_angstrom": 0.022, "relaxed_positions_of_atoms_that_moved_over_0.15_angstrom": {"La1": [4.75, 6.2, 0.14], "La2": [3.3, 6.18, 3.78], "La6": [8.39, 4.33, 11.01], "La8": [8.66, 5.48, 2.09], "La11": [7.28, 8.81, 0.1], "La19": [4.71, 0.2, 7.88], "La23": [7.49, 7.24, 9.16], "La27": [8.15, 12.29, 1.85], "La28": [4.41, 2.63, 10.54], "La30": [11.2, 6.89, 11.16], "La34": [8.65, 2.75, 4.54], "La36": [5.14, 8.83, 6.33], "La38": [1.17, 6.04, 0.72], "O44": [7.51, 0.65, 4.53], "O45": [3.08, 7.23, 1.54], "O46": [4.36, 1.4, 2.95], "O47": [1.25, 7.23, 4.64], "O49": [9.54, 9.44, 0.29], "O54": [5.91, 2.17, 8.84], "O56": [3.47, 10.99, 2.28], "O59": [11.26, 8.64, 9.48], "O60": [7.01, 6.46, 0.76], "O61": [8.15, 9.25, 7.85], "O62": [3.38, 11.16, 5.88], "O63": [6.26, 3.46, 11.77], "O68": [10.18, 4.12, 3.27], "O69": [8.04, 4.71, 8.71], "O71": [6.84, 9.49, 4.89], "O72": [3.64, 1.89, 0.18], "O73": [3.92, 10.71, 11.57], "O75": [3.23, 4.62, 11.46], "O78": [3.97, 8.42, 4.32], "O80": [5.05, 10.45, 8.09], "O81": [4.3, 4.42, 2.26], "O83": [7.15, 9.07, 10.6], "O87": [6.54, 10.68, 1.53], "O88": [8.87, 6.68, 10.88], "O90": [4.73, 8.56, 0.78], "O91": [0.74, 3.78, 0.28], "O92": [3.62, 4.13, 8.62], "O98": [3.26, 0.73, 9.66], "O102": [5.61, 6.15, 10.15], "O103": [4.1, 4.67, 5.57], "Cd105": [5.17, 9.57, 2.89]}}, {"charge": "−1", "unpaired_electrons": 0, "lowest_of_the_charges_tried_at_fermi_levels": "above 1.03 eV", "formation_energy_in_r2scan_ev": 7.89, "correction_included_in_hse06_ev": 0.13, "bonds_of_the_added_Cd": "O at 2.24, O at 2.25, O at 2.26, O at 2.27 Å", "unpaired_electrons_tried_in_either_method": [0], "starts": {"HSE06": 1, "r²SCAN": 9}, "largest_force_ev_per_angstrom": 0.038, "relaxed_positions_of_atoms_that_moved_over_0.15_angstrom": {"La1": [4.72, 6.34, 0.58], "La2": [3.18, 6.19, 3.91], "La4": [10.24, 8.79, 2.46], "La11": [7.09, 8.89, 0.07], "La22": [5.23, 3.07, 4.58], "La25": [2.54, 9.46, 0.38], "La27": [8.19, 12.28, 1.87], "La34": [8.64, 2.77, 4.5], "La38": [1.16, 6.07, 0.77], "O44": [7.57, 0.62, 4.55], "O45": [2.91, 7.21, 1.8], "O46": [4.35, 1.4, 3.02], "O49": [9.54, 9.44, 0.24], "O56": [3.56, 10.9, 2.4], "O58": [6.92, 3.27, 6.14], "O60": [6.87, 6.93, 1.4], "O63": [6.26, 3.7, 11.92], "O69": [8.15, 4.63, 8.63], "O71": [6.78, 9.56, 4.89], "O78": [3.92, 8.45, 4.5], "O81": [4.29, 4.4, 2.49], "O83": [7.3, 9.05, 10.42], "O87": [6.5, 10.69, 1.59], "O88": [8.71, 6.5, 11.05], "O90": [4.65, 8.47, -0.09], "O93": [6.51, 6.9, 6.81], "O98": [3.28, 0.87, 9.76], "O102": [5.65, 6.13, 9.5], "Cd105": [5.29, 9.7, 3.2]}}]}